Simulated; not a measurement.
{"formula": "MoCr5Ge2", "space_group": "P-4m2", "property": "magnetic moments under pressure", "method": {"name": "r²SCAN, from cells of slightly less and more volume with the shape and atoms relaxed, at 0 K", "program": "dft", "known_error": "In our tests of r²SCAN on three strongly magnetic metals, the net moment's fall with pressure was within 12% of the measured one in two of them, but three times too small in YFe₂, and in 29 crystals whose d ln m/d ln V was 1 or more, another meta-GGA found no magnetic order in half, and typically differed by a factor of two in the rest."}, "notes": ["The remaining notes are on the crystal's structure and ground state.", "r²SCAN puts the magnetic metals Cr, Fe and Co too low in energy beside many of their compounds, so one that has been made can seem unstable, most of all where that element is among its competing phases.", "r²SCAN can give a metal moments that are too large, or that the real one lacks, and can choose the wrong order."], "caution": "Some of these results are doubtful; see the notes after them.", "structure": {"cell": {"a": 4.626, "c": 4.679}, "sites": [["Mo", "1a", 0, 0, 0], ["Cr", "1d", 0, 0, 0.5], ["Cr", "4k", 0.2533, 0.5, 0.2455], ["Ge", "2g", 0, 0.5, 0.7359]], "relaxed_in": "r²SCAN", "starting_structure": "a calculated one from the Open Quantum Materials Database"}, "values": {"log_moment_slope_with_log_volume": 11.3, "hydrostatic_bulk_modulus_GPa": 186}, "ground_state": {"method": "r²SCAN", "program": "dft", "energy_above_hull_meV_per_atom": 129, "magnetic_order": "antiferromagnetic"}, "notes_on_the_results": {"notes": ["With 2% less and more volume (steps of 0.02 in ln V), and the shape and atoms relaxed, in the same magnetic order, the pressure changes by +4.01 and −3.43 GPa, which is a bulk modulus of 186 GPa. Each 1% of volume changes a by 0.34% and c by 0.32%.", "The integral of the spin density's size, which is 0.46 μB per atom, changes by −21.08% when squeezed and by +24.27% when stretched, so d ln m/d ln V is 11.34.", "Its elastic constants didn't settle whether the structure is mechanically stable, and these results are for it with its symmetry kept.", "The remaining notes are on the crystal's structure and ground state.", "In its magnetic order, a distortion shifts atoms by up to 0.01 Å, which is averaged out in the structure that is given."]}, "run_times": {"this_property": ["r²SCAN relaxation in a fixed cell, 6 runs (32 atoms, 224 k-points, spin-polarised): from 7.2 min (4 steps) to 13 min (5 steps) on 16 vCPUs (AMD EPYC), summing to 56 min."]}}